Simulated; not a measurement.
{"material": "amorphous Mo₃₈Si₃₁W₁₈Ni₁₃", "family": "amorphous metals", "design": {"base": "Mo", "second": "Ni", "second_percent": 13, "third": "W", "third_percent": 18, "fourth": "Si", "fourth_percent": 31}, "nominal_atomic_percent": {"Mo": 38.0, "Ni": 13.0, "Si": 31.0, "W": 18.0}, "method": "One cell of this glass, which learned potentials quenched from the melt and DFT then relaxed. One cell's values scatter about the glass's. So fast a quench leaves more disorder than a real glass has, and the composition may really crystallise or unmix. VASP then calculated the cells in r²SCAN at one k-point, without spin. A cell counts as relaxed if no force is over 0.15 eV/Å. For the moduli, our DFT code relaxed the atoms of this cell further, to a tolerance of 0.01 eV/Å, in r²SCAN at one k-point, at VASP's volume and with spin treated as in VASP. No atom moved by more than 0.03 Å. Our DFT code then relaxed the atoms again under each of six strains, at ±1%. A cell gives no moduli if an atom then moves by over 0.15 Å. One k-point is coarse for a metal, so a finer mesh could move the moduli either way. The moduli are Voigt's averages, an upper bound. Neighbours are counted within the mean of their solid-angle shells, and their means are over the atoms. The mean bond length averages each kind of bond's median. The formation energy is from the elements' crystals and molecules, whose runs had their own cutoff and k-meshes, with no correction.", "check_against_measurements": {"summary": "Against measurements on amorphous metals, this method's mean error, and its root-mean-square error in a change, were: density 3% high and 9% (31 cases); Young's modulus 9% low and 17% (58 cases, and 2 with no value). Over amorphous materials of all sorts, they were 1% high and 2% for 50 bond lengths, and 1% high and 13% for 53 coordination numbers. No formation energy or thermal conductivity was compared. Magnetisations were compared almost only for alloys rich in Fe, Co and Ni. The spins start parallel, so a dilute alloy can keep a moment here and really be no ferromagnet, as Co₄₅Y₅₅ did, with 0.12 T. Moduli for which DFT relaxed the atoms under strain, as here, weren't compared with measurements. In those that were, a learned potential proposed how the atoms shift, which relaxes them less fully, and so gives stiffer values. So this record's method is probably further below measured moduli, on average, than that comparison shows.", "properties": {"density": {"bar": "missed, with an error in a change of 9%, against a bar of 5.5% and 80% for predicting no change", "least_change_taken_as_resolved": "10%"}, "Young's modulus": {"bar": "unchecked", "least_change_taken_as_resolved": "22%"}}}, "atoms_in_the_cell": {"Mo": 38, "Ni": 13, "Si": 31, "W": 18}, "density_g_per_cm3": 9.982, "youngs_modulus_gpa": 175.632, "mean_coordination": 12.22, "mean_bond_length_angstrom": 2.73, "formation_energy_ev_per_atom": -0.054, "bulk_modulus_gpa": 222.952, "shear_modulus_gpa": 64.16, "failures": [], "structure_from_the_learned_potential": {"cubic_cell_side_angstrom": 11.281, "positions_angstrom": {"Mo": [[7.408, 2.949, 2.146], [1.142, 7.947, 1.695], [7.63, 9.777, 10.399], [9.659, 8.407, 6.18], [10.71, 10.715, 4.971], [7.015, 1.739, 10.868], [5.446, 1.054, 1.832], [10.825, 2.115, 8.134], [5.378, 9.36, 5.394], [1.128, 1.209, 10.95], [2.319, 7.738, 8.8], [2.264, 1.117, 7.752], [5.868, 4.826, 6.536], [4.536, 7.427, 7.144], [3.83, 11.034, 3.705], [7.046, 4.221, 9.143], [0.944, 9.424, 10.68], [9.713, 4.271, 2.634], [10.852, 10.912, 1.723], [4.719, 6.151, 10.117], [7.1, 5.943, 1.594], [10.26, 8.726, 3.243], [5.204, 2.557, 4.373], [2.515, 10.713, 1.247], [8.614, 6.101, 6.939], [5.247, 1.25, 8.915], [8.157, 7.025, 10.409], [10.086, 4.745, 8.769], [1.909, 11.03, 5.559], [5.805, 10.208, 7.897], [9.157, 1.396, 6.169], [1.366, 3.992, 6.864], [8.503, 6.453, 4.088], [9.674, 0.047, 10.428], [5.865, 5.096, 3.842], [11.088, 6.219, 4.386], [0.919, 9.399, 7.474], [7.861, 3.814, 4.757]], "Ni": [[4.156, 6.816, 4.563], [3.217, 4.378, 3.181], [8.575, 10.843, 3.381], [9.644, 2.116, 0.852], [5.127, 9.684, 1.475], [1.505, 5.268, 9.317], [9.819, 10.674, 7.654], [7.816, 10.439, 6.149], [2.899, 8.802, 5.118], [2.211, 6.596, 6.071], [3.457, 8.448, 0.067], [0.043, 3.762, 10.82], [5.943, 4.237, 0.147]], "Si": [[6.543, 6.576, 8.374], [4.965, 3.648, 1.982], [6.309, 10.414, 3.266], [8.244, 0.323, 1.286], [0.336, 1.806, 5.745], [0.38, 11.159, 8.969], [7.896, 0.475, 8.454], [2.165, 6.368, 3.65], [3.488, 4.686, 5.405], [5.356, 10.901, 10.88], [7.398, 1.314, 4.221], [0.677, 8.305, 5.277], [3.684, 1.464, 11.013], [4.595, 3.537, 9.728], [1.399, 9.786, 3.377], [7.876, 8.928, 4.47], [4.709, 8.593, 9.384], [7.879, 8.725, 7.977], [3.325, 5.38, 7.891], [2.273, 6.539, 11.078], [9.225, 2.557, 9.904], [3.418, 9.726, 7.288], [1.792, 3.083, 9.28], [5.933, 7.876, 0.319], [10.023, 8.821, 0.349], [6.475, 7.053, 5.534], [8.395, 3.516, 7.277], [4.479, 0.567, 6.114], [1.078, 0.926, 3.365], [3.476, 8.56, 2.719], [0.438, 2.701, 1.533]], "W": [[2.884, 3.97, 0.254], [0.983, 5.254, 1.637], [10.286, 4.117, 5.724], [3.01, 2.016, 2.125], [0.11, 6.521, 7.447], [5.983, 7.773, 3.086], [7.944, 8.795, 1.771], [0.84, 3.549, 3.85], [11.009, 6.541, 10.603], [9.919, 1.879, 3.577], [3.086, 10.619, 9.647], [4.103, 6.223, 1.604], [10.202, 8.453, 9.043], [6.604, 1.906, 6.655], [4.164, 3.007, 7.245], [2.736, 2.185, 4.988], [8.622, 4.507, 0.046], [9.765, 6.615, 1.675]]}}, "structure_relaxed_by_dft": {"cubic_cell_side_angstrom": 11.263, "positions_angstrom": {"Mo": [[7.429, 2.957, 2.127], [1.133, 7.974, 1.676], [7.574, 9.716, 10.409], [9.656, 8.373, 6.205], [10.695, 10.604, 5.028], [7.076, 1.733, 10.869], [5.512, 1.052, 1.884], [10.722, 2.07, 8.032], [5.306, 9.44, 5.461], [1.046, 1.233, 10.922], [2.299, 7.754, 8.774], [2.219, 1.072, 7.755], [5.876, 4.79, 6.457], [4.724, 7.467, 7.29], [3.875, 11.071, 3.614], [7.059, 4.143, 9.176], [0.859, 9.416, 10.647], [9.794, 4.258, 2.612], [10.824, 10.895, 1.736], [4.63, 6.173, 10.123], [7.073, 5.944, 1.604], [10.241, 8.66, 3.329], [5.2, 2.557, 4.303], [2.433, 10.759, 1.162], [8.611, 5.989, 6.88], [5.225, 1.357, 8.956], [8.168, 7.026, 10.448], [10.097, 4.738, 8.74], [2.013, 10.817, 5.508], [5.768, 10.256, 7.968], [9.135, 1.388, 6.094], [1.368, 3.969, 6.847], [8.425, 6.415, 4.089], [9.593, 0.078, 10.387], [5.887, 5.049, 3.843], [11.111, 6.226, 4.456], [0.862, 9.4, 7.513], [7.892, 3.726, 4.712]], "Ni": [[4.288, 6.594, 4.878], [3.243, 4.355, 3.167], [8.581, 10.796, 3.47], [9.719, 2.108, 0.859], [5.246, 9.742, 1.345], [1.534, 5.297, 9.268], [9.718, 10.672, 7.643], [7.764, 10.415, 6.12], [3.005, 8.549, 4.546], [2.205, 6.581, 6.112], [3.39, 8.466, 0.029], [0.047, 3.893, 10.936], [5.892, 4.331, 0.117]], "Si": [[6.598, 6.434, 8.451], [4.97, 3.672, 1.928], [6.321, 10.35, 3.242], [8.299, 0.399, 1.41], [0.399, 1.667, 5.751], [0.312, 11.175, 8.949], [7.823, 0.508, 8.478], [2.285, 6.414, 3.735], [3.429, 4.577, 5.385], [5.339, 10.907, 10.748], [7.349, 1.279, 4.135], [0.795, 8.33, 5.314], [3.632, 1.552, 10.933], [4.487, 3.664, 9.629], [1.383, 9.777, 3.323], [7.846, 8.871, 4.467], [4.711, 8.663, 9.472], [7.722, 8.671, 7.917], [3.393, 5.405, 7.852], [2.195, 6.548, 11.054], [9.299, 2.61, 9.926], [3.39, 9.617, 7.292], [1.629, 3.099, 9.269], [5.931, 7.853, 0.303], [9.971, 8.813, 0.408], [6.477, 7.089, 5.541], [8.353, 3.469, 7.256], [4.414, 0.532, 6.174], [1.115, 0.916, 3.313], [3.502, 8.701, 2.34], [0.512, 2.742, 1.555]], "W": [[2.81, 3.988, 0.235], [1.094, 5.302, 1.777], [10.285, 4.075, 5.695], [3.037, 2.021, 2.079], [0.07, 6.556, 7.458], [5.814, 7.787, 3.104], [7.904, 8.785, 1.806], [0.887, 3.507, 3.897], [10.925, 6.552, 10.568], [9.928, 1.848, 3.561], [3.02, 10.658, 9.622], [4.053, 6.244, 1.636], [10.056, 8.523, 9.061], [6.565, 1.845, 6.579], [4.181, 2.995, 7.199], [2.767, 2.104, 4.975], [8.582, 4.49, 0.102], [9.807, 6.587, 1.701]]}}, "run_times": ["tight r²SCAN relaxation in our DFT code, 6 runs (100 atoms): 26 to 75 s each on 16 vCPUs (AMD EPYC, Intel Xeon).", "r²SCAN relaxations in our DFT code at a strain of each sign, 36 runs (100 atoms): 56 to 215 s each on 16 vCPUs (AMD EPYC, Intel Xeon)."]}